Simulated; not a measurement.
{"formula": "Li2MnAlO4", "space_group": "P2_1/c", "property": "magnetic ground state among collinear orders", "method": {"name": "r²SCAN+U (U = 1.7 eV on Mn)", "program": "dft", "known_error": "On oxides and halides with a U in our tests, it told rightly whether a magnet has a net moment or is an antiferromagnet in 158 of 184, missed measured ordered moments by 0.3 μB on average, and gave an order to 10 of 11 that really have none. Its competing phases and elements may have used any of our builds. Put on one zero, their energies agreed within 0.13 meV per atom in nine of ten, but about one magnetic run in fifty ended in another state."}, "notes": ["The moments are spins alone, and a site's is that within a sphere whose radius is about 0.4 of its atom's shortest bond.", "A label such as O3 counts that element's sites, in the structure's order.", "In our tests on oxides, the gap in r²SCAN with a U missed measured ones by 0.5 eV on average, and was about as often too wide as too narrow."], "caution": "Some of these results are doubtful; see the notes after them.", "structure": {"cell": {"a": 5.226, "b": 5.869, "c": 10.912, "beta": 110.61}, "sites": [["Li", "4e", 0.0621, 0.1569, 0.1958], ["Li", "4e", 0.3069, 0.1544, 0.9309], ["Mn", "4e", 0.4386, 0.6802, 0.8161], ["Al", "4e", 0.1885, 0.6726, 0.0574], ["O", "4e", 0.0953, 0.6853, 0.6825], ["O", "4e", 0.1888, 0.1408, 0.558], ["O", "4e", 0.2974, 0.6814, 0.4422], ["O", "4e", 0.4485, 0.1647, 0.315]], "relaxed_in": "r²SCAN+U (U = 1.7 eV on Mn)", "starting_structure": "a calculated one from the Materials Project"}, "values": {"magnetic_order": "antiferromagnetic", "kind_of_order_is_decided_in_this_method": true, "net_moment_μB_per_formula_unit": 0.0, "site_moments_μB": {"Mn": [3.22, -3.22], "O3": [0.04, -0.04]}, "list_of_orders": [{"order": "spins opposed in all of the Mn–Mn pairs at 3.44 Å, none at 4.40 Å and none at 5.18 Å", "energy_meV_per_magnetic_atom": -15.3}, {"order": "spins opposed in all of the Mn–Mn pairs at 3.44 Å, all at 4.40 Å and none at 5.18 Å", "energy_meV_per_magnetic_atom": -15.3}, {"order": "the ground state's order (spins opposed in all of the Mn–Mn pairs at 3.44 Å, all at 4.40 Å and all at 5.18 Å)", "energy_meV_per_magnetic_atom": -15.2}, {"order": "spins opposed in all of the Mn–Mn pairs at 3.44 Å, none at 4.40 Å and all at 5.18 Å", "energy_meV_per_magnetic_atom": -13.8}, {"order": "parallel spins", "energy_meV_per_magnetic_atom": 0}]}, "ground_state": {"method": "r²SCAN+U", "program": "dft", "energy_above_hull_meV_per_atom": 61}, "notes_on_the_results": {"notes": ["By their coarse meshes of k-points, the list's energies can be several meV off.", "Spins are opposed in all of the Mn–Mn pairs at 3.43 Å and in all at 4.38 Å. The spins form alternating (1 0 −2) layers, 1.7 to 2.7 Å apart.", "This is the lowest state found from 13 collinear starts. The list's distances and energies, per Mn, are from rougher runs with fewer k-points, on the structure relaxed from parallel spins. With the two compared states relaxed and with the full k-points, this state lies 20 meV per Mn below parallel spins. The order that is lowest in the list has no final run to set against this one, so the pattern of the opposed spins is in doubt. The list leaves out further states, from −8.2 up.", "The electrons with a U may settle in several states, and this is the lowest that a search found in this cell."]}}